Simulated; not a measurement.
{"formula": "Tl3BrCl2", "space_group": "Immm", "property": "band gap under pressure", "method": {"name": "r²SCAN+rVV10, from cells of slightly less and more volume with the shape and atoms relaxed, at 0 K", "program": "dft", "known_error": "In our tests of r²SCAN on nine mostly stiff crystals without moments, the gap's dE/d ln V was on average 1.0 eV from the measured one and its dE/dP 7 meV per GPa, though a soft crystal's error per GPa can be many times that."}, "notes": ["The slopes leave out spin–orbit coupling, which can change them.", "The remaining notes are on the crystal's structure and ground state.", "Without spin–orbit coupling, the gap in r²SCAN+rVV10 of a halide of Tl or Pb is typically about 10% too narrow.", "With spin–orbit coupling a gap in r²SCAN+rVV10 is usually too narrow, so it needn't be nearer the real one than the gap without."], "caution": "Some of these results are doubtful; see the notes after them.", "values": {"gap_slope_with_pressure_meV_per_GPa": -168, "gap_slope_with_log_volume_eV": 3.98, "least_direct_gap_slope_with_log_volume_eV": 3.96, "hydrostatic_bulk_modulus_GPa": 23.7}, "structure": {"cell": {"a": 4.561, "b": 6.453, "c": 13.636}, "sites": [["Tl", "2a", 0, 0, 0], ["Tl", "4i", 0, 0, 0.3252], ["Br", "2d", 0.5, 0, 0.5], ["Cl", "4j", 0.5, 0, 0.164]], "relaxed_in": "r²SCAN+rVV10", "starting_structure": "a calculated one from the Alexandria database"}, "ground_state": {"method": "r²SCAN+rVV10", "program": "dft", "energy_above_hull_meV_per_atom": 40, "band_gap_eV": 2.4, "band_gap_with_spin_orbit_eV": 2.18, "magnetic_order": "none"}, "notes_on_the_results": {"notes": ["With 2% less and more volume (steps of 0.02 in ln V), and the shape and atoms relaxed, the pressure changes by +0.50 and −0.45 GPa, which is a bulk modulus of 23.7 GPa. Each 1% of volume changes a by 0.29%, b by 0.35% and c by 0.36%.", "The r²SCAN+rVV10 gap changes by −82 meV when squeezed and by +77 meV when stretched, so dE/d ln V is 3.98 eV and dE/dP is −168.1 meV per GPa.", "The least direct gap changes by −81 meV when squeezed and by +77 meV when stretched, so its dE/d ln V is 3.96 eV and its dE/dP is −167.0 meV per GPa.", "Its elastic constants didn't settle whether the structure is mechanically stable, and these results are for it with its symmetry kept."]}, "run_times": {"this_property": ["r²SCAN+rVV10 relaxation in a fixed cell, 6 runs (6 atoms, 192 k-points): from 6 s (1 step) to 11 s (2 steps) on 16 vCPUs (Intel Xeon), summing to 48 s.", "r²SCAN+rVV10 single point with band energies, 3 runs (6 atoms, 48 k-points, bands at 46 k-points): 10 s each on 4 vCPUs (Intel Xeon), summing to 30 s.", "Together these used 15 vCPU-minutes."]}}